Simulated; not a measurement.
{"title": "Infrared bands before and after a step. First ligand exchange, on hydroxylated monoclinic ZrO₂(-111), with 4.5 bridging OH per nm²: HfCl₄ binds at O–H and loses Cl as HCl", "sort": "first ligand exchange", "process": "Steps of this sort occur in a precursor's half-cycle of atomic layer deposition. These molecules and this surface are one of many combinations that were calculated for comparison, and need not be a working process.", "equation": "O–H* + HfCl₄ → O–HfCl₃* + HCl", "notation": "A star marks what is bound to the surface.", "surface": "hydroxylated monoclinic ZrO₂(-111), with 4.5 bridging OH per nm²", "molecules": ["HfCl₄, hafnium tetrachloride", "HCl, hydrogen chloride"], "series": [{"series": "on several surfaces: HfCl₄ binds at X–H and loses Cl as HCl", "what_changes": "the surface", "here": "hydroxylated monoclinic ZrO₂(-111), with 4.5 bridging OH per nm²"}, {"series": "on hydroxylated monoclinic ZrO₂(-111), with 4.5 bridging OH per nm²: MCl₄ binds at O–H and loses Cl as HCl", "what_changes": "the central atom M", "here": "Hf"}, {"series": "on hydroxylated monoclinic ZrO₂(-111), with 4.5 bridging OH per nm²: HfL₄ binds at O–H and loses L as HL", "what_changes": "the ligand L", "here": "Cl"}], "method": {"structures": "The slab was cut from the bulk crystal, with 3 trilayers, of which the lowest is held. Water was split on it, at places that were sought with the learned potential PET-MAD and ranked in r²SCAN+rVV10. Its back has the same ending, which is held too. The cell has r²SCAN+rVV10's own lattice constants. Every OH bridges two Zr, whereas half of those on the like face of HfO₂ are terminal, so the two differ in their sites as well as their cation. A learned potential (or in a few steps a rule) proposed the step's product, and r²SCAN+rVV10 in our DFT code relaxed it and the surface before the step. Lower forms may exist. The periodic cell is 11.97 by 12.18 Å at 114°, with about 10 Å of vacuum along z. For this record each method relaxed all but the 45 held atoms again, in that same cell, by our quasi-Newton optimiser on VASP's forces, to 0.015 eV/Å unless a doubt says otherwise.", "dft": "Plane-wave PAW DFT in VASP 6.6.1, with a cutoff of 520 eV, the Γ point alone, Gaussian smearing of 0.01 eV, a dipole correction, and no spin unless a note says so. A value is r²SCAN+rVV10's unless it names another method.", "vibrations": "Each method's force constants are from central differences of its forces, at ±0.03 Å, or ±0.015 Å for an H on C, N, O, F or another H. Only the atoms whose positions are listed move: the added and the reacting groups, some other groups whose bond to H the step stretches, shortens or turns, and some of the atoms that hold them. The others are held in place, and atoms that a translation of the slab relates share their constants.", "bands": "A band gathers nearby modes with one assignment, and gives their summed intensity and their mean wavenumber, weighted by the intensities of r²SCAN+rVV10's modes. Another method's modes, and those with every moving H replaced by D, are matched by overlap, and left out where that is poor. Modes under 300 cm⁻¹ aren't given, nor the slab's own, nor most that are dark because like groups move out of phase. A band's coupling is the kinetic energy that the held neighbours would have as free masses, as a share of its own. It's stated from 4%, where the band is less sure, and the band is left out from 8%, or from 30% for a ligand's own motion. Some that are given still lie among the slab's own phonons, and would mix with them.", "assignments": "Our code makes the assignments, by each bond's share of the potential energy and the bends' kinetic energies. Shares are rough for bends, and for bonds in a ring or a bridge, so a name with a share under half is unsure too. “On” lists a group's bonded neighbours, and a dash says nothing of a bond's order. Symmetric and antisymmetric compare a bridge's bonds to like atoms, and otherwise the like bonds of the atom that is named first. A group is called hydrogen-bonded if its H points towards a C, N, O or F within 2.2 Å, and weakly so within 2.6 Å. Those limits are 2.3 and 2.9 Å for a heavier chalcogen or halogen, and 1.8 and 2.05 Å for a hydride. A force constant is the Cartesian one between the bond's two atoms, along the bond, and not a valence one.", "intensities": "An intensity is the usual double-harmonic one, per mole of cells, for only the named directions of the field. The normal one is from the slope of the whole cell's dipole, so it includes the slab's screening, and is that for a field in the vacuum. That slope is found from the forces in fields of ±0.1 V/Å in PBEsol, and otherwise from the displacements. The in-plane one sums both directions, from PBEsol's Born charges by perturbation theory, with no dipole correction. These are rough on so few k-points, and what their sum misses zero by is taken off the slab's own heavy atoms. ", "anharmonicity": "“With anharmonicity” is an estimate for stretches of H, which takes each bond as a Morse oscillator whose exponent is from DFT's forces at ±0.06 Å, with one exponent for all of a carbon's H. It's rough for hydrogen-bonded groups."}, "known_errors": ["Against 27 measured bands of groups on oxides and nitrides, mostly as powders or films, r²SCAN+rVV10's wavenumbers (with anharmonicity for stretches of H, and otherwise harmonic) are a median 1.5% off, or 27 cm⁻¹, with 11 too high. 25 are within 6%, and the worst is 9% off. Of 24 differences of 20 cm⁻¹ or more between like bands, 19 have the right sign, and their median error is 60%. 2 more measured bands couldn't be matched with a calculated one. 1 hadn't finished, and couldn't turn the verdict. That missed our marks, which were a median of 2.5%, nine in ten within 6%, four signs in five, and differences to 50%.", "Intensities weren't checked on surfaces. In 21 measured bands of 8 small gases, r²SCAN+rVV10's are a median 18% off, and lie between 0.7 and 1.6 times the measured ones, which are themselves unsure by 10 to 20%.", "The former's intensities of over 10 km/mol changed by a median of under 1% (at most 87%).", "The former's intensities of over 10 km/mol changed by a median 3% (at most 25%).", "Wavenumbers are unscaled, and are for this one structure at rest, with its periodic images moving in phase. Overtones, Fermi resonances, line widths, temperature, other conformers and sites, and coupling to groups that are held are all left out."], "before_the_step": {"moving_atoms": "H₅O₆", "modes_given": "12 of 33", "bands": [{"assignment": "O–H stretch of OH on two Zr", "at": "O115 O116 O117 O118 O119", "modes": 5, "harmonic_per_cm": {"r²SCAN+rVV10": 3766, "rev-vdW-DF2": 3639, "PBEsol": 3656}, "range_per_cm": [3745, 3777], "with_anharmonicity_per_cm": 3579, "harmonic_with_D_per_cm": 2741, "bond_Å": {"r²SCAN+rVV10": 0.964, "rev-vdW-DF2": 0.975, "PBEsol": 0.975}, "force_constant_eV_per_Å2": 48.3}, {"assignment": "bend of OH on two Zr", "at": "O115 O116 O117 O118 O119", "modes": 5, "harmonic_per_cm": {"r²SCAN+rVV10": 773, "rev-vdW-DF2": 759, "PBEsol": 763}, "range_per_cm": [763, 784], "harmonic_with_D_per_cm": 577}, {"assignment": "bend of OH on two Zr", "at": "O118 O119", "modes": 2, "harmonic_per_cm": {"r²SCAN+rVV10": 709, "rev-vdW-DF2": 699, "PBEsol": 702}, "harmonic_with_D_per_cm": 525}], "strongest_left_out_for_their_coupling": ["symmetric Zr–O stretch of OH on two Zr", "antisymmetric Zr–O stretch of OH on two Zr", "bend of OH on two Zr"], "agreement": "rev-vdW-DF2's wavenumbers lie a mean 2.2% below r²SCAN+rVV10's, and it agrees on the order of 1 of 1 pair of bands 20 to 200 cm⁻¹ apart. PBEsol's wavenumbers lie a mean 1.7% below r²SCAN+rVV10's, and it agrees on the order of 1 of 1 pair of bands 20 to 200 cm⁻¹ apart."}, "after_the_step": {"moving_atoms": "HfZr₄H₄O₆Cl₃", "modes_given": "13 of 54", "bands": [{"assignment": "O–H stretch of OH on Hf and Zr", "at": "O119", "modes": 1, "harmonic_per_cm": {"r²SCAN+rVV10": 3797, "rev-vdW-DF2": 3663, "PBEsol": 3676}, "with_anharmonicity_per_cm": 3608, "harmonic_with_D_per_cm": 2763, "bond_Å": {"r²SCAN+rVV10": 0.962, "rev-vdW-DF2": 0.973, "PBEsol": 0.973}, "force_constant_eV_per_Å2": 49.0}, {"assignment": "O–H stretch of weakly hydrogen-bonded OH on two Zr", "at": "O117", "modes": 1, "harmonic_per_cm": {"r²SCAN+rVV10": 3769, "rev-vdW-DF2": 3637, "PBEsol": 3651}, "with_anharmonicity_per_cm": 3581, "harmonic_with_D_per_cm": 2743, "bond_Å": {"r²SCAN+rVV10": 0.964, "rev-vdW-DF2": 0.975, "PBEsol": 0.976}, "force_constant_eV_per_Å2": 48.4, "hydrogen_bond": "2.38 Å from H to O"}, {"assignment": "O–H stretch of OH on two Zr", "at": "O116", "modes": 1, "harmonic_per_cm": {"r²SCAN+rVV10": 3711, "rev-vdW-DF2": 3585, "PBEsol": 3598}, "with_anharmonicity_per_cm": 3520, "harmonic_with_D_per_cm": 2701, "bond_Å": {"r²SCAN+rVV10": 0.968, "rev-vdW-DF2": 0.978, "PBEsol": 0.979}, "force_constant_eV_per_Å2": 47.2}, {"assignment": "O–H stretch of hydrogen-bonded OH on two Zr", "at": "O118", "modes": 1, "harmonic_per_cm": {"r²SCAN+rVV10": 3669, "rev-vdW-DF2": 3525, "PBEsol": 3483}, "with_anharmonicity_per_cm": 3462, "harmonic_with_D_per_cm": 2671, "bond_Å": {"r²SCAN+rVV10": 0.967, "rev-vdW-DF2": 0.979, "PBEsol": 0.983}, "force_constant_eV_per_Å2": 45.8, "hydrogen_bond": "2.23 Å from H to Cl"}, {"assignment": "bend of OH on two Zr", "at": "O116 O117 O118", "modes": 2, "harmonic_per_cm": {"r²SCAN+rVV10": 828, "rev-vdW-DF2": 811, "PBEsol": 816}, "range_per_cm": [804, 830], "harmonic_with_D_per_cm": 611}, {"assignment": "bend of OH on Hf and Zr", "at": "O119", "modes": 1, "harmonic_per_cm": {"r²SCAN+rVV10": 769, "rev-vdW-DF2": 754, "PBEsol": 727}}, {"assignment": "bend of OH on two Zr", "at": "O117 O118", "modes": 2, "harmonic_per_cm": {"r²SCAN+rVV10": 718, "rev-vdW-DF2": 707, "PBEsol": 713}, "range_per_cm": [700, 728], "by_field_per_cm": {"normal": 725, "in_plane": 718}, "harmonic_with_D_per_cm": 530}, {"assignment": "Hf–O stretch of O on Hf and two Zr", "at": "O115", "share_percent": 43, "modes": 1, "harmonic_per_cm": {"r²SCAN+rVV10": 652, "rev-vdW-DF2": 632, "PBEsol": 639}, "harmonic_with_D_per_cm": 660, "bond_Å": {"r²SCAN+rVV10": 2.008, "rev-vdW-DF2": 2.019, "PBEsol": 2.01}, "force_constant_eV_per_Å2": 10.6}, {"assignment": "Hf–O stretch of OH on Hf and Zr", "at": "O119", "share_percent": 31, "mixed_with": "bend of OH on Hf and Zr (27%); Hf–O stretch of O on Hf and two Zr (22%)", "coupling_percent": 5, "modes": 1, "harmonic_per_cm": {"r²SCAN+rVV10": 597, "rev-vdW-DF2": 582, "PBEsol": 581}, "normal_intensity_km_per_mol": {"r²SCAN+rVV10": 0.0, "rev-vdW-DF2": 0.0, "PBEsol": 0.0}, "bond_Å": {"r²SCAN+rVV10": 2.062, "rev-vdW-DF2": 2.075, "PBEsol": 2.06}, "force_constant_eV_per_Å2": 10.5}, {"assignment": "bend of OH on Hf and Zr", "at": "O119", "share_percent": 42, "mixed_with": "Hf–O stretch of OH on Hf and Zr (34%)", "modes": 1, "harmonic_per_cm": {"r²SCAN+rVV10": 486, "rev-vdW-DF2": 473, "PBEsol": 464}}, {"assignment": "Hf–Cl stretch of Cl on Hf", "at": "Cl130", "share_percent": 47, "mixed_with": "antisymmetric Zr–O stretch of O on Hf and two Zr (25%)", "coupling_percent": 18, "modes": 1, "harmonic_per_cm": {"r²SCAN+rVV10": 345, "rev-vdW-DF2": 337, "PBEsol": 339}, "harmonic_with_D_per_cm": 342, "bond_Å": {"r²SCAN+rVV10": 2.378, "rev-vdW-DF2": 2.384, "PBEsol": 2.371}, "force_constant_eV_per_Å2": 10.7}], "strongest_left_out_for_their_coupling": ["bend of OH on two Zr", "antisymmetric Zr–O stretch of O on Hf and three Zr", "Zr–O stretch of OH on Hf and Zr", "antisymmetric Zr–O stretch of OH on two Zr", "Zr–O stretch of OH on two Zr", "Hf–O stretch of O on Hf and three Zr"], "agreement": "rev-vdW-DF2's wavenumbers lie a mean 2.8% below r²SCAN+rVV10's, and it agrees on the order of 18 of 18 pairs of bands 20 to 200 cm⁻¹ apart. PBEsol's wavenumbers lie a mean 3.0% below r²SCAN+rVV10's, and it agrees on the order of 18 of 18 pairs of bands 20 to 200 cm⁻¹ apart."}, "difference_spectrum": {"about": "r²SCAN+rVV10's harmonic spectrum of the moving groups alone, after the step less before, for a field along the normal, with Gaussian lines 20 cm⁻¹ wide at half height. These are its largest peaks above 950 cm⁻¹ that come from the bands given, each as the km/mol of one line of the same height. A band that only shifts makes a loss beside a gain, though one of the two can be too low or too weak to be listed. Gases aren't included. Nor are any groups that were held, whose intensities can change by as much or more, as an adsorbate screens or turns them.", "peaks": [{"per_cm": 3802, "mostly": "O–H stretch of OH on Hf and Zr"}, {"per_cm": 3779, "mostly": "O–H stretch of OH on two Zr"}, {"per_cm": 3762, "mostly": "O–H stretch of weakly hydrogen-bonded OH on two Zr"}, {"per_cm": 3745, "mostly": "O–H stretch of OH on two Zr"}, {"per_cm": 3711, "mostly": "O–H stretch of OH on two Zr"}, {"per_cm": 3669, "mostly": "O–H stretch of hydrogen-bonded OH on two Zr"}], "held_groups": "By PBEsol's forces in fields of ±0.1 V/Å, and with each bond as a local mode, the held bonds' stretches' summed normal intensity goes from 4 to 7 km/mol for 1 O–H."}, "run_times": ["r²SCAN+rVV10 relaxation in VASP, after a rough warm-up in PBEsol, 4 runs (126 to 129 atoms): 1,293 to 15,232 s each on 32 vCPUs (AMD EPYC, Intel Xeon).", "r²SCAN+rVV10 force constants and dipole derivatives by finite differences in VASP, after a rough warm-up in PBEsol, 9 runs (126 to 129 atoms): 2,920 to 13,558 s each on 32 vCPUs (AMD EPYC, Intel Xeon).", "rev-vdW-DF2 relaxation in VASP, after a rough warm-up in PBEsol, 3 runs (126 to 129 atoms): 1,068 to 15,216 s each on 16 vCPUs (AMD EPYC).", "rev-vdW-DF2 force constants and dipole derivatives by finite differences in VASP, after a rough warm-up in PBEsol, 7 runs (126 to 129 atoms): 3,507 to 25,423 s each on 16 vCPUs (AMD EPYC).", "PBEsol relaxation in VASP, after a rough warm-up in PBEsol, 3 runs (126 to 129 atoms): 904 to 15,540 s each on 16 vCPUs (AMD EPYC).", "PBEsol force constants and dipole derivatives by finite differences in VASP, after a rough warm-up in PBEsol, 7 runs (126 to 129 atoms): 1,440 to 9,766 s each on 16 vCPUs (AMD EPYC, Intel Xeon).", "PBEsol Born charges by perturbation theory in VASP, after a rough warm-up in PBEsol, 2 runs (126 to 129 atoms): 4,596 to 14,839 s each on 16 vCPUs (AMD EPYC, Intel Xeon).", "PBEsol forces in two fields along the normal in VASP, after a rough warm-up in PBEsol, 2 runs (126 to 129 atoms): 925 to 1,076 s each on 16 vCPUs (AMD EPYC)."]}